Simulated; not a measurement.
{"formula": "Co13Ga3", "space_group": "Amm2", "property": "surface energy and work function", "of": {"face": "(1 1 1)", "terminations": ["Co6Ga2, with Co7Ga at 2.06 Å beneath it as cut", "Co7Ga, with Co6Ga2 at 2.06 Å beneath it as cut"]}, "method": {"name": "r²SCAN on a slab", "program": "dft", "known_error": "In our r²SCAN tests on four faces of Fe and Ni, work functions were 0.25 to 1.0 eV too low, and Fe's mean surface energy matched measurement; other magnets' are untested."}, "notes": ["The slab was started in the crystal's magnetic order, and no other was tried at the face.", "The surface stress is rough: in our test on one face of a metal, it went from 0.8 to 1.9 N/m with the mesh and the thickness.", "The moments are sizes, for each element's outermost atoms, however deep those lie. Each is within a sphere whose radius is about 0.4 of its atom's shortest bond, so a change in that bond at the face changes the value by that alone.", "The cut breaks 36.3 Co–Co (2.45 to 2.60 Å), 15.9 Co–Ga (2.48 to 2.59 Å) and 2.3 Ga–Ga (2.71 Å) bonds per nm², for the two new faces together.", "The slab's two sides differ, so its energy and stress are their means, and any pair of numbers is in the order of the terminations.", "The slab is bare and stoichiometric. A learned potential (PET-OMat) chose its cut and starting positions, from which r²SCAN relaxed it, with its middle held. A reconstruction may have been missed, and no other thickness was tried.", "The remaining notes are on the crystal's structure and ground state.", "r²SCAN puts the magnetic metals Cr, Fe and Co too low in energy beside many of their compounds, so one that has been made can seem unstable, most of all where that element is among its competing phases.", "r²SCAN can give a metal moments that are too large, or that the real one lacks, and can choose the wrong order."], "values": {"mean_surface_energy_J_per_m2": 1.97, "work_function_eV": [4.81, 4.99], "mean_tensile_surface_stress_averaged_over_directions_N_per_m": 3.2, "outer_atoms_move_out_from_slab_middle_A": [{"Co": -0.11, "Ga": 0.25}, {"Ga": 0.34, "Co": -0.07}], "moment_within_spheres_of_topmost_atoms_μB": [{"Co": 1.89}, {"Co": 1.94}], "their_moment_within_spheres_in_the_crystal_μB": [{"Co": 1.75}, {"Co": 1.75}]}, "structure": {"cell": {"a": 7.211, "b": 6.969, "c": 7.226}, "sites": [["Co", "2a", 0, 0, 0], ["Co", "2a", 0, 0, 0.4825], ["Co", "2b", 0.5, 0, -0.0007], ["Co", "4c", 0.2445, 0, 0.2344], ["Co", "4d", 0, 0.2475, 0.2408], ["Co", "4e", 0.5, 0.2454, 0.7353], ["Co", "8f", 0.2462, 0.2485, 0.4912], ["Ga", "2b", 0.5, 0, 0.4721], ["Ga", "4c", 0.2451, 0, 0.7475]], "relaxed_in": "r²SCAN", "starting_structure": "a calculated one from the Alexandria database", "slab": {"atoms": 48, "thickness_A": 12.4, "surface_cell": {"a": 5.02, "b": 8.79, "gamma": 88.8}}}, "ground_state": {"method": "r²SCAN", "program": "dft", "energy_above_hull_meV_per_atom": 49, "magnetic_order": "ferromagnetic"}, "notes_on_the_results": {"notes": ["Another cut of this face gives 1.93 J/m², as the mean of its two sides."]}, "run_times": {"this_property": ["The learned potential PET-OMat, first guess at the structure, which DFT may not use (16 atoms): 9 s on 4 vCPUs (AMD EPYC).", "The learned potential PET-OMat, screening and relaxations of candidate slabs, 3 runs (at most 96 atoms): from 53 s (1 face) to 2.4 min (12 faces) on 16 vCPUs, summing to 4.8 min.", "r²SCAN relaxation in a fixed cell, 4 runs (spin-polarised, cell with vacuum): from 2.9 min (32 atoms, 64 k-points, 5 steps) to 14 min (48 atoms, 40 k-points, 6 steps) on 16 vCPUs, summing to 31 min.", "r²SCAN single point, 7 runs (spin-polarised): from 67 s (16 atoms, 1,089 k-points) to 16 min (48 atoms, 77 k-points, cell with vacuum) on 16 vCPUs, summing to 56 min.", "Together these used 25 vCPU-hours.", "These runs were for 4 cuts of its faces together."]}}